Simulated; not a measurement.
{"material": "TiN(001) on HfSiO₄(100) (zircon structure)", "family": "metal films on oxides and halides", "design": {"metal": "TiN(001)", "substrate": "HfSiO4(100)"}, "interface": "TiN(001) on HfSiO₄(100) (zircon structure)", "metal_structure": "rock salt", "model": "A clean film on a clean face, at 0 K. It is strained to a common cell with at least six of its atoms to a layer, and never to a smaller one or a multiple of that, even where the two lattices match, so it usually meets the face at many different sites. The work of adhesion is the work to part them, or twice the metal's surface energy if that is less. The contact angle follows from it by the Young–Dupré equation.", "method": "r²SCAN+rVV10 with PAW at 450 eV, in the DFT code. The learned potential PET-MAD searched for the face's reconstruction and the film's placing, and DFT relaxed the lowest that it found, with the ceramic's lower half held and the film's outer layers rigid. There is no dipole correction. Each material's crystal and surface energy, and an insulator's band edges, were calculated once beforehand, and aren't among this design's timed runs.", "check_against_measurements": {"summary": "The work of adhesion was compared with published wetting, mostly read at second hand (Harding 1970, Ogino 1973, Li 1992, Gladkikh 2015, and others). Nearly all is of liquid drops, whose works were divided by 0.78, the median ratio of the liquids' measured tensions to the calculated surface energies. On 46 pairs, changes were 0.73 J/m² off, against 0.84 for predicting none, but changes of substrate alone were no better than predicting none, and Fe, Co and Ni on silica came out about 1 J/m² too low. So the least change is supported only for a change of metal. A single contact angle, fitted to all pairs, does better, at 0.60. Pairs that reacted in the laboratory were left out, though some are allowed here, such as Ti on MgO. The angle was not scored, and the height and the barrier are unchecked. Three pairs that were found later, on Y₂O₃ and BaTiO₃, were missed by 0.4 to 0.6 J/m², and leave those figures nearly as they are. Only 16 of the listed crystals were compared, so the rest are unchecked, as are films of Sb, Bi and compounds.", "properties": {"work of adhesion": {"bar": "missed, with an error in a change of 0.73 J/m² where at most 0.45 was allowed, and 73% of signs right where 80% were needed", "least_change_taken_as_resolved": "0.8 J/m²"}}, "failed": {"a work of adhesion's change between two substrates": "an error in a change of 0.68 J/m², against a bar of 0.45 and 0.60 for predicting no change"}}, "warnings": ["The film is perfectly ordered, and none of its elements is let gather at a face. Its contact angle is only formal."], "work_of_adhesion_J_per_m2": 0.72, "work_to_part_J_per_m2": 0.72, "work_to_part_before_sides_relax_J_per_m2": 1.14, "work_to_part_by_PET_MAD_J_per_m2": 0.44, "given_back_as_sides_relax_J_per_m2": {"film": 0.21, "ceramic": 0.21}, "contact_angle_degrees": 126, "metal_surface_energy_J_per_m2": 1.78, "ceramic_surface_energy_mean_of_both_faces_J_per_m2": 1.37, "first_layer_above_highest_ceramic_atom_angstrom": 2.09, "first_layer_to_nearest_ceramic_atom": {"N–O": {"least_angstrom": 2.5, "mean_angstrom": 2.84, "film_atoms": 9, "film_atoms_near_the_least": 4, "near_means_within_angstrom": 0.35}, "N–Hf": {"least_angstrom": 3.39, "mean_angstrom": 3.8, "film_atoms": 9, "film_atoms_near_the_least": 4, "near_means_within_angstrom": 0.35}, "N–Si": {"least_angstrom": 3.32, "mean_angstrom": 3.75, "film_atoms": 9, "film_atoms_near_the_least": 4, "near_means_within_angstrom": 0.35}, "Ti–O": {"least_angstrom": 2.22, "mean_angstrom": 2.86, "film_atoms": 9, "film_atoms_near_the_least": 4, "near_means_within_angstrom": 0.35}, "Ti–Hf": {"least_angstrom": 3.45, "mean_angstrom": 3.81, "film_atoms": 9, "film_atoms_near_the_least": 4, "near_means_within_angstrom": 0.35}, "Ti–Si": {"least_angstrom": 3.31, "mean_angstrom": 3.78, "film_atoms": 9, "film_atoms_near_the_least": 4, "near_means_within_angstrom": 0.35}}, "in_the_top_angstrom_of_a_cell_of_the_bare_face": "2 O", "area_angstrom2": 78.3, "film_principal_strains": [0.0361, -0.0589], "angle_as_laid_between_film_shortest_in_plane_bond_and_face_shortest_repeat_degrees": 0.0, "k_mesh": [3, 3, 1], "electron_barrier_with_HSE06_edges_eV": 1.69, "ceramic_HSE06_gap_on_its_mesh_eV": 7.3, "barrier_range_over_the_middle_atoms_eV": 0.46, "barrier_definition": "The bulk's HSE06 conduction edge, lined up on the electrostatic potential at the slab's middle atoms, less the slab's r²SCAN+rVV10 Fermi level. The range is the span of those atoms' line-ups. That span is between single sites of a thin, relaxed slab, and isn't the mean's error. In 173 test designs the innermost atoms alone moved the mean by at most about 0.25 eV.", "bulk_HSE06_and_r2SCAN_edges_seconds_on_16_CPUs": 36, "structure_relaxed_by_PET_MAD": {"cell_angstrom": [[5.964, 6.567, 0.0], [-5.964, 6.567, 0.0], [0.0, 0.0, 28.67]], "elements": ["O", "O", "O", "O", "Hf", "Hf", "Si", "Si", "O", "O", "O", "O", "Hf", "Hf", "Si", "Si", "O", "O", "O", "O", "O", "O", "O", "O", "O", "O", "O", "O", "Hf", "Hf", "Si", "Si", "O", "O", "O", "O", "Hf", "Hf", "Si", "Si", "O", "O", "O", "O", "O", "O", "O", "O", "O", "O", "O", "O", "Hf", "Hf", "O", "O", "Si", "Si", "O", "O", "Hf", "Hf", "Si", "Si", "O", "O", "O", "O", "O", "O", "O", "O", "Ti", "Ti", "Ti", "Ti", "Ti", "Ti", "Ti", "Ti", "Ti", "N", "N", "N", "N", "N", "N", "N", "N", "N", "Ti", "Ti", "Ti", "Ti", "Ti", "Ti", "Ti", "Ti", "Ti", "N", "N", "N", "N", "N", "N", "N", "N", "N", "Ti", "Ti", "Ti", "Ti", "Ti", "Ti", "Ti", "Ti", "Ti", "N", "N", "N", "N", "N", "N", "N", "N", "N", "Ti", "Ti", "Ti", "Ti", "Ti", "Ti", "Ti", "Ti", "Ti", "N", "N", "N", "N", "N", "N", "N", "N", "N"], "positions_angstrom": [[-3.484, 8.208, 5.5], [2.48, 8.208, 5.5], [3.483, 4.925, 5.5], [-2.481, 4.925, 5.5], [-0.808, 11.491, 6.723], [-0.808, 4.925, 6.723], [-2.275, 8.208, 6.557], [3.689, 8.208, 6.557], [-1.126, 9.391, 6.553], [-1.126, 2.825, 6.553], [-1.126, 7.025, 6.553], [4.838, 7.025, 6.553], [0.808, 1.642, 6.723], [0.808, 8.208, 6.723], [2.274, 4.925, 6.557], [-3.69, 4.925, 6.557], [1.126, 6.108, 6.553], [-4.838, 6.108, 6.553], [1.126, 3.742, 6.553], [1.126, 10.308, 6.553], [-3.259, 8.208, 7.901], [2.705, 8.208, 7.901], [3.259, 4.925, 7.901], [-2.705, 4.925, 7.901], [-0.346, 11.492, 8.747], [-0.346, 4.925, 8.747], [0.346, 1.642, 8.747], [0.346, 8.208, 8.747], [-3.728, 8.208, 9.956], [2.237, 8.208, 9.956], [0.746, 4.925, 9.956], [0.746, 11.492, 9.956], [1.82, 6.139, 9.956], [-4.144, 6.139, 9.956], [1.82, 3.711, 9.956], [1.82, 10.277, 9.956], [3.728, 4.925, 9.956], [-2.236, 4.925, 9.956], [-0.745, 8.208, 9.956], [-0.745, 1.642, 9.956], [-1.82, 9.423, 9.956], [-1.82, 2.856, 9.956], [-1.82, 6.994, 9.956], [4.144, 6.994, 9.956], [-0.333, 11.492, 11.207], [-0.321, 4.928, 11.187], [0.324, 1.607, 11.2], [0.325, 8.244, 11.2], [-3.278, 8.253, 12.08], [2.685, 8.155, 12.088], [3.282, 4.927, 12.108], [-2.696, 4.921, 12.038], [-0.81, 11.487, 13.207], [-0.759, 4.92, 13.166], [-1.171, 9.4, 13.498], [-1.102, 2.818, 13.295], [-2.268, 8.163, 13.373], [3.696, 8.242, 13.382], [-1.1, 7.023, 13.289], [4.795, 7.006, 13.505], [0.784, 1.6, 13.187], [0.782, 8.24, 13.188], [2.236, 4.92, 13.378], [-3.675, 4.919, 13.353], [1.136, 6.135, 13.402], [-4.848, 6.087, 13.361], [1.135, 3.706, 13.384], [1.114, 10.319, 13.367], [-3.427, 7.97, 14.483], [2.538, 8.435, 14.494], [3.308, 4.913, 14.565], [-2.433, 4.921, 14.41], [0.616, 7.017, 16.933], [2.66, 4.886, 16.758], [-1.346, 9.268, 16.934], [-1.429, 4.884, 16.838], [0.617, 2.745, 16.934], [-3.357, 7.195, 16.768], [2.609, 9.137, 16.755], [4.62, 7.06, 16.931], [0.651, 11.443, 16.966], [2.62, 7.03, 16.783], [4.65, 4.885, 16.802], [0.626, 9.246, 16.695], [0.61, 4.887, 16.647], [2.62, 2.743, 16.789], [-1.366, 7.086, 16.698], [-1.366, 2.689, 16.697], [0.626, 0.532, 16.695], [-3.38, 4.886, 16.828], [0.646, 9.234, 18.927], [2.613, 7.06, 18.944], [4.59, 4.884, 18.952], [-1.383, 7.055, 18.916], [0.625, 4.883, 18.895], [2.613, 2.71, 18.946], [-3.341, 4.88, 18.948], [-1.384, 2.711, 18.915], [0.644, 0.531, 18.927], [0.619, 7.058, 18.92], [2.611, 4.884, 18.884], [-1.355, 9.258, 18.922], [-1.363, 4.883, 18.886], [0.619, 2.707, 18.92], [-3.351, 7.085, 18.869], [2.613, 9.247, 18.868], [4.609, 7.075, 18.92], [0.629, 11.449, 18.936], [0.626, 7.074, 21.058], [2.615, 4.885, 21.058], [-1.362, 9.262, 21.058], [-1.362, 4.885, 21.058], [0.626, 2.696, 21.058], [-3.35, 7.074, 21.058], [2.615, 9.262, 21.058], [4.603, 7.074, 21.058], [0.626, 11.451, 21.058], [2.614, 7.074, 21.058], [4.603, 4.885, 21.058], [0.626, 9.262, 21.058], [0.626, 4.885, 21.058], [2.614, 2.696, 21.058], [-1.362, 7.074, 21.058], [-1.362, 2.696, 21.058], [0.626, 0.507, 21.058], [-3.35, 4.885, 21.058], [0.626, 9.262, 23.17], [2.615, 7.074, 23.17], [4.603, 4.885, 23.17], [-1.362, 7.074, 23.17], [0.626, 4.885, 23.17], [2.615, 2.696, 23.17], [-3.35, 4.885, 23.17], [-1.362, 2.696, 23.17], [0.626, 0.507, 23.17], [0.626, 7.074, 23.17], [2.615, 4.885, 23.17], [-1.362, 9.262, 23.17], [-1.362, 4.885, 23.17], [0.626, 2.696, 23.17], [-3.35, 7.074, 23.17], [2.615, 9.262, 23.17], [4.603, 7.074, 23.17], [0.626, 11.451, 23.17]]}, "structure_relaxed_by_DFT": {"cell_angstrom": [[5.964, 6.567, 0.0], [-5.964, 6.567, 0.0], [0.0, 0.0, 28.67]], "elements": ["O", "O", "O", "O", "Hf", "Hf", "Si", "Si", "O", "O", "O", "O", "Hf", "Hf", "Si", "Si", "O", "O", "O", "O", "O", "O", "O", "O", "O", "O", "O", "O", "Hf", "Hf", "Si", "Si", "O", "O", "O", "O", "Hf", "Hf", "Si", "Si", "O", "O", "O", "O", "O", "O", "O", "O", "O", "O", "O", "O", "Hf", "Hf", "O", "O", "Si", "Si", "O", "O", "Hf", "Hf", "Si", "Si", "O", "O", "O", "O", "O", "O", "O", "O", "Ti", "Ti", "Ti", "Ti", "Ti", "Ti", "Ti", "Ti", "Ti", "N", "N", "N", "N", "N", "N", "N", "N", "N", "Ti", "Ti", "Ti", "Ti", "Ti", "Ti", "Ti", "Ti", "Ti", "N", "N", "N", "N", "N", "N", "N", "N", "N", "Ti", "Ti", "Ti", "Ti", "Ti", "Ti", "Ti", "Ti", "Ti", "N", "N", "N", "N", "N", "N", "N", "N", "N", "Ti", "Ti", "Ti", "Ti", "Ti", "Ti", "Ti", "Ti", "Ti", "N", "N", "N", "N", "N", "N", "N", "N", "N"], "positions_angstrom": [[-3.484, 8.208, 5.5], [2.48, 8.208, 5.5], [3.483, 4.925, 5.5], [-2.481, 4.925, 5.5], [-0.808, 11.491, 6.723], [-0.808, 4.925, 6.723], [-2.275, 8.208, 6.557], [3.689, 8.208, 6.557], [-1.126, 9.391, 6.553], [-1.126, 2.825, 6.553], [-1.126, 7.025, 6.553], [4.838, 7.025, 6.553], [0.808, 1.642, 6.723], [0.808, 8.208, 6.723], [2.274, 4.925, 6.557], [-3.69, 4.925, 6.557], [1.126, 6.108, 6.553], [-4.838, 6.108, 6.553], [1.126, 3.742, 6.553], [1.126, 10.308, 6.553], [-3.259, 8.208, 7.901], [2.705, 8.208, 7.901], [3.259, 4.925, 7.901], [-2.705, 4.925, 7.901], [-0.346, 11.492, 8.747], [-0.346, 4.925, 8.747], [0.346, 1.642, 8.747], [0.346, 8.208, 8.747], [-3.728, 8.208, 9.956], [2.237, 8.208, 9.956], [0.746, 4.925, 9.956], [0.746, 11.492, 9.956], [1.82, 6.139, 9.956], [-4.144, 6.139, 9.956], [1.82, 3.711, 9.956], [1.82, 10.277, 9.956], [3.728, 4.925, 9.956], [-2.236, 4.925, 9.956], [-0.745, 8.208, 9.956], [-0.745, 1.642, 9.956], [-1.82, 9.423, 9.956], [-1.82, 2.856, 9.956], [-1.82, 6.994, 9.956], [4.144, 6.994, 9.956], [-0.335, 11.49, 11.176], [-0.338, 4.925, 11.151], [0.34, 1.613, 11.167], [0.341, 8.235, 11.167], [-3.267, 8.264, 12.011], [2.694, 8.145, 12.012], [3.301, 4.924, 12.023], [-2.68, 4.922, 11.992], [-0.779, 11.485, 13.27], [-0.723, 4.918, 13.164], [-1.16, 9.386, 13.448], [-1.098, 2.836, 13.172], [-2.239, 8.147, 13.285], [3.724, 8.256, 13.287], [-1.093, 7.002, 13.173], [4.802, 7.017, 13.449], [0.789, 1.596, 13.217], [0.788, 8.243, 13.213], [2.243, 4.919, 13.269], [-3.669, 4.92, 13.302], [1.159, 6.138, 13.29], [-4.821, 6.096, 13.265], [1.158, 3.702, 13.278], [1.146, 10.308, 13.265], [-3.391, 7.926, 14.39], [2.569, 8.468, 14.392], [3.3, 4.912, 14.461], [-2.405, 4.918, 14.354], [0.525, 7.018, 16.621], [2.568, 4.896, 16.558], [-1.425, 9.296, 16.655], [-1.535, 4.899, 16.516], [0.523, 2.772, 16.617], [-3.439, 7.24, 16.525], [2.525, 9.122, 16.526], [4.54, 7.062, 16.653], [0.552, 11.464, 16.615], [2.537, 7.03, 16.595], [4.543, 4.894, 16.63], [0.542, 9.261, 16.442], [0.527, 4.896, 16.361], [2.537, 2.765, 16.598], [-1.461, 7.092, 16.488], [-1.461, 2.701, 16.487], [0.543, 0.529, 16.448], [-3.482, 4.893, 16.619], [0.563, 9.262, 18.639], [2.531, 7.049, 18.698], [4.523, 4.895, 18.702], [-1.463, 7.047, 18.642], [0.533, 4.895, 18.612], [2.53, 2.742, 18.698], [-3.43, 4.895, 18.67], [-1.463, 2.745, 18.642], [0.563, 0.528, 18.638], [0.536, 7.079, 18.639], [2.527, 4.896, 18.665], [-1.436, 9.266, 18.662], [-1.449, 4.896, 18.633], [0.536, 2.711, 18.637], [-3.434, 7.107, 18.637], [2.531, 9.25, 18.638], [4.529, 7.092, 18.66], [0.545, 11.462, 18.648], [0.546, 7.084, 20.804], [2.534, 4.896, 20.804], [-1.442, 9.273, 20.804], [-1.442, 4.896, 20.804], [0.546, 2.707, 20.804], [-3.43, 7.084, 20.804], [2.534, 9.273, 20.804], [4.522, 7.084, 20.804], [0.546, 11.462, 20.804], [2.534, 7.084, 20.804], [4.522, 4.896, 20.804], [0.546, 9.273, 20.804], [0.546, 4.896, 20.804], [2.534, 2.707, 20.804], [-1.442, 7.084, 20.804], [-1.442, 2.707, 20.804], [0.546, 0.518, 20.804], [-3.43, 4.896, 20.804], [0.546, 9.273, 22.916], [2.534, 7.084, 22.916], [4.522, 4.895, 22.916], [-1.442, 7.084, 22.916], [0.546, 4.895, 22.916], [2.534, 2.707, 22.916], [-3.43, 4.895, 22.916], [-1.442, 2.707, 22.916], [0.546, 0.518, 22.916], [0.546, 7.084, 22.916], [2.534, 4.896, 22.916], [-1.442, 9.273, 22.916], [-1.442, 4.896, 22.916], [0.546, 2.707, 22.916], [-3.43, 7.084, 22.916], [2.534, 9.273, 22.916], [4.522, 7.084, 22.916], [0.546, 11.462, 22.916]]}, "run_times": ["search of a film's placings with PET-MAD (144 atoms): 105 s on 16 vCPUs (Intel Xeon).", "r²SCAN+rVV10 relaxation of a slab, 5 runs (72 to 144 atoms): 69 to 867 s each on 16 vCPUs (Intel Xeon).", "r²SCAN+rVV10 levels of a slab (144 atoms): 67 s on 16 vCPUs (AMD EPYC)."]}